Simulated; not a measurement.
{"formula": "Hf4Fe3Ir", "space_group": "Pmmm", "property": "Bader charges", "method": {"name": "r²SCAN, with Bader's analysis of the density", "program": "our DFT code", "known_error": "In our tests on over 100 crystals, our DFT code's and VASP's mean charges of an element differed by 0.01 e in the median, and by about 0.3 e at most, in perchlorates, where our DFT code's match a calculation with all the electrons."}, "notes": ["Sites are numbered by element in the order of the structure's list, and are given only where an element's atoms differ by 0.05 e or more.", "A Bader charge is not an oxidation state: in a salt it's usually smaller, and in an alloy it also counts how the atoms share the space.", "Our own script averages the atoms' charges, and gives any maximum of the density on a bond between two like atoms of a non-metal or metalloid to those atoms.", "Electrons between the atoms, as in an electride, count as an atom's unless the density has a maximum there.", "The values leave out spin–orbit coupling.", "The remaining notes are on the crystal's structure and ground state.", "r²SCAN puts the magnetic metals Cr, Fe and Co too low in energy beside many of their compounds, so one that has been made can seem unstable, most of all where that element is among its competing phases.", "r²SCAN can give a metal moments that are too large, or that the real one lacks, and can choose the wrong order."], "caution": "The crystal's structure or ground state is in some doubt; see the notes after the results.", "structure": {"cell": {"a": 3.199, "b": 4.494, "c": 8.943}, "sites": [["Hf", "1a", 0, 0, 0], ["Hf", "1c", 0, 0, 0.5], ["Hf", "2r", 0, 0.5, 0.2411], ["Fe", "1f", 0.5, 0.5, 0], ["Fe", "2s", 0.5, 0, 0.2508], ["Ir", "1h", 0.5, 0.5, 0.5]], "relaxed_in": "r²SCAN", "starting_structure": "a calculated one from the Alexandria database"}, "values": {"mean_charges_e": {"Hf": 1.4, "Fe": -1.17, "Ir": -2.09}, "charges_of_unlike_sites_e": {"Hf1": 1.28, "Hf2": 1.53, "Hf3": 1.39, "Fe1": -1.35, "Fe2": -1.07}, "mean_basin_volumes_Å3": {"Hf": 13.6, "Fe": 17.0, "Ir": 23.1}}, "ground_state": {"method": "r²SCAN", "program": "our DFT code", "energy_above_hull_meV_per_atom": 68, "magnetic_order": "antiferromagnetic"}, "notes_on_the_results": {"notes": ["The remaining notes are on the crystal's structure and ground state.", "In its magnetic order, a distortion strains the crystal by up to 0.9% and shifts atoms by up to 0.01 Å, which is averaged out in the structure that is given."]}, "run_times": {"this_property": ["Our DFT code, r²SCAN single point with Bader charges (16 atoms, 400 k-points, spin-polarised): 89 s on 16 vCPUs (AMD EPYC)."]}}